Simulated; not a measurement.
{"material": "amorphous SiO₂/largely crystalline HfO₂ with an oxide layer of 50% Al and 50% Hg", "family": "dipole layers between amorphous silica and largely crystalline hafnia", "design": {"dopant": "Hg", "codopant": "Al", "share": 50}, "added_cations_1e14_per_cm2": {"Al": 3.63, "Hg": 3.63}, "method": "Learned potentials made this structure. NEP89 quenched the two films, and PET-MAD relaxed them, and then, with every mass set to 25 u, melted the middle of the stack at 5000 K, held it at 3200 K for 4.5 ps, cooled it to 1400 K in 9 ps and then to 100 K, and relaxed it. r²SCAN at 500 eV (PAW, Γ point, dipole correction) then relaxed it for up to 12 steps, towards 0.12 eV/Å. Atoms tagged 0 stayed where the potentials put them, and those tagged 2 moved as one body. The undoped stacks' and crystalline oxides' values were calculated beforehand in the DFT code, with the same PAW files. A threshold shift is the vacuum step of a blank, which is the same stack with a layer of HfO₂, less this stack's.", "check_against_measurements": "This method missed its check: for six elements, differences between mean shifts were 0.32 V off, where 0.25 was allowed and predicting no change gives 0.44. That supports a large change's direction, and not its size. The other quantities are unchecked. Measured with Al alone, in other stacks: +40 mV for each 10¹⁴/cm² (Suarez-Segovia et al., IEEE Electron Device Letters), and +0.12 V for 0.56 nm of its oxide (Zheng et al., IEEE Transactions on Electron Devices, 2022). No measured shift was compared for Hg.", "limits": "There is no silicon channel, gate metal or fixed charge, and the layer was put at the interface by hand. The potentials have no explicit long-range electrostatics. PET-MAD's energies favour large dipoles more than r²SCAN's do, so it probably exaggerates differences between layers. The slab's free faces can set its gap. The melt's height is fixed by an assumed volume for each oxide, which the added thickness mostly repeats.", "note": "This is one small glass. Its step scatters from glass to glass by 0.6 to 1.2 V, depending on the layer, so only the mean of many is a prediction. A state's shares are as the DFT code divides it among the atoms, and another division would give other shares.", "zero_of_the_shifts": "The blank only adds HfO₂ to HfO₂, which should shift nothing, yet its vacuum step lies 0.26 ± 0.05 V from that of the stack with no layer, for an unknown cause. So the zero of these shifts is unsure by about that much, and those from the blank were mostly more negative than the measured ones.", "threshold_shift_of_all_cells_V": {"mean": -0.323, "standard_error": 0.075, "cells": 103, "mean_from_the_stack_with_no_layer": -0.052}, "left_out_of_the_mean_because": "the gap was under 0.2 eV", "r2SCAN": {"vacuum_step_hafnia_less_silica_eV": -1.793, "slab_gap_eV": 0.016, "highest_filled_state_shares": {"O": 0.93, "Si": 0.02, "Hf": 0.01, "Hg": 0.03, "Al": 0.01}, "lowest_empty_state_shares": {"O": 0.95, "Si": 0.0, "Hf": 0.03, "Hg": 0.01, "Al": 0.0}, "threshold_shift_V": 0.117, "largest_force_left_eV_per_angstrom": 0.111, "dopants": {"Al": {"effective_coordination_number": 4.22, "oxygen_bond_angstrom": 1.779, "share_of_its_oxygens_on_Si": 0.53, "share_of_its_oxygens_on_Hf": 0.4}, "Hg": {"effective_coordination_number": 1.56, "oxygen_bond_angstrom": 2.037, "share_of_its_oxygens_on_Si": 0.83, "share_of_its_oxygens_on_Hf": 0.33}}, "Si_O_Si_bridges": 41, "oxygens_on_one_Si": 14, "O_O_bonds": 0}, "structure_from_the_learned_potentials": {"cell_angstrom": [10.5, 10.5, 29.0], "elements": "O O O O Si O O Si Si Si O O Si O O O O Si Si O O O O O Si Si O Si O O O O O Si Si Si O Si Si Si Si O O O O O O Si O O O O O O O O O O Si Si Si O O Si O O Si O O O Si O O O Hf O O Hf O O O Hf O O Hf O Hf Hf O O O O Hf Hf Hf O O O Hf Hf O O O O O O O Hf Hf Hf Hf O O Hf Hf O O O O Hf O O Hf Hf O Hf O Hf O O O Hf O O O O O O Hf O O O O O Hg Al O Hg Al O O O O O Hg O O Hg Al Al O O", "tags": "010010111110011101101110100110101000000001110010011010100001000001101110212112121222212221121112211222222211111112221111121121121212121222221211111111111111111111", "positions_angstrom": [[6.782, 2.084, 7.659], [9.901, 8.365, 10.592], [2.41, 1.189, 8.456], [6.141, 0.869, 5.419], [0.302, 7.523, 11.696], [6.708, 7.78, 6.688], [5.86, 7.33, 12.438], [10.196, 0.828, 11.762], [10.128, 5.33, 9.973], [6.48, 8.729, 11.937], [1.147, 4.223, 12.982], [4.824, 8.987, 5.54], [7.979, 6.825, 7.106], [5.618, 1.573, 12.478], [3.802, 3.575, 10.052], [0.777, 6.249, 10.705], [10.348, 5.186, 8.341], [2.326, 0.443, 9.939], [8.576, 7.613, 10.023], [9.706, 1.882, 8.062], [10.008, 2.171, 12.634], [8.825, 8.855, 15.075], [8.692, 6.017, 10.337], [5.014, 4.557, 7.856], [5.138, 0.728, 11.213], [10.426, 5.354, 6.726], [1.465, 5.712, 6.274], [10.142, 3.774, 12.497], [2.172, 9.388, 9.468], [2.702, 5.34, 8.552], [10.099, 3.952, 10.831], [10.083, 3.88, 6.169], [7.33, 9.51, 13.036], [9.359, 0.531, 8.896], [7.016, 2.098, 6.046], [4.957, 0.007, 6.148], [5.346, 5.989, 5.598], [6.513, 0.741, 8.516], [1.21, 9.049, 8.18], [5.143, 7.518, 6.207], [9.977, 2.309, 6.515], [7.29, 8.349, 10.589], [9.824, 10.187, 12.853], [1.146, 0.81, 11.002], [9.336, 6.486, 6.23], [7.905, 10.429, 8.535], [3.595, 0.888, 10.789], [2.366, 6.455, 7.425], [0.948, 1.643, 6.18], [5.256, 9.637, 11.449], [6.075, 1.17, 9.975], [7.331, 5.355, 7.295], [8.387, 0.846, 14.81], [8.602, 1.874, 5.706], [4.795, 5.939, 10.294], [1.222, 7.476, 7.97], [6.362, 3.542, 5.646], [3.753, 7.246, 7.071], [2.174, 0.802, 6.86], [4.859, 6.126, 11.946], [5.979, 4.816, 6.576], [10.334, 9.829, 8.455], [5.356, 10.391, 7.745], [4.13, 4.898, 9.173], [1.809, 9.721, 6.832], [9.774, 7.044, 12.812], [1.011, 6.45, 16.126], [3.577, 0.885, 6.04], [9.218, 0.836, 10.467], [5.532, 4.941, 12.845], [8.601, 9.984, 13.959], [8.545, 7.534, 8.426], [7.677, 5.455, 21.754], [1.091, 6.931, 17.716], [2.425, 6.574, 22.051], [2.43, 6.751, 19.933], [4.176, 4.234, 17.734], [9.427, 1.323, 22.052], [5.062, 6.328, 15.616], [7.674, 7.981, 21.562], [7.635, 1.138, 17.95], [4.175, 3.991, 23.151], [4.167, 2.734, 21.568], [5.925, 7.947, 23.514], [2.424, 1.326, 22.052], [2.114, 7.227, 15.215], [5.927, 6.573, 22.046], [4.174, 9.24, 23.149], [2.428, 5.14, 23.581], [6.083, 9.136, 16.306], [2.444, 9.282, 19.769], [0.672, 7.981, 21.565], [7.741, 7.846, 19.342], [4.323, 8.132, 16.01], [4.298, 2.869, 19.364], [5.928, 5.139, 23.574], [0.673, 2.732, 21.57], [2.286, 3.972, 19.454], [5.862, 0.119, 17.892], [5.926, 1.323, 22.051], [9.426, 2.696, 23.522], [2.423, 7.948, 23.52], [5.925, 10.387, 23.577], [2.426, 10.389, 23.578], [4.175, 0.208, 21.758], [7.675, 2.731, 21.566], [9.45, 6.836, 19.873], [9.461, 0.097, 18.307], [2.664, 5.52, 18.269], [0.54, 2.868, 19.496], [4.239, 8.152, 19.469], [3.856, 9.446, 17.632], [8.274, 9.008, 17.681], [0.675, 9.236, 23.149], [7.676, 9.236, 23.147], [9.426, 10.386, 23.579], [4.106, 6.906, 17.896], [5.972, 9.32, 19.332], [5.914, 6.907, 19.982], [7.694, 2.889, 19.257], [0.712, 9.548, 17.925], [7.676, 0.206, 21.76], [0.631, 8.1, 19.426], [6.107, 5.046, 17.387], [9.424, 7.944, 23.517], [2.362, 0.24, 18.379], [7.588, 3.79, 17.499], [7.677, 3.989, 23.147], [5.88, 1.557, 19.858], [9.424, 5.138, 23.576], [9.462, 9.326, 19.818], [0.676, 3.988, 23.154], [2.494, 1.5, 19.945], [5.924, 2.699, 23.519], [0.682, 1.539, 17.969], [0.676, 0.205, 21.759], [0.677, 5.453, 21.76], [2.424, 2.698, 23.524], [9.427, 6.572, 22.047], [4.167, 7.983, 21.564], [9.409, 1.459, 19.912], [4.174, 5.457, 21.759], [4.196, 1.408, 17.887], [9.059, 4.504, 13.441], [7.437, 2.568, 15.01], [6.118, 5.614, 14.386], [9.462, 3.94, 19.388], [2.469, 3.954, 11.49], [2.679, 7.744, 13.506], [3.842, 8.8, 14.275], [1.516, 8.305, 12.36], [6.233, 4.154, 15.404], [3.411, 6.42, 12.583], [5.989, 4.085, 19.396], [4.334, 2.56, 13.656], [7.525, 6.62, 14.773], [10.067, 6.281, 15.564], [2.748, 3.811, 15.125], [9.112, 6.169, 14.118], [7.664, 8.06, 16.187], [1.687, 4.963, 16.518], [7.205, 6.792, 17.565]]}, "structure_after_r2SCAN": {"cell_angstrom": [10.5, 10.5, 29.0], "elements": "O O O O Si O O Si Si Si O O Si O O O O Si Si O O O O O Si Si O Si O O O O O Si Si Si O Si Si Si Si O O O O O O Si O O O O O O O O O O Si Si Si O O Si O O Si O O O Si O O O Hf O O Hf O O O Hf O O Hf O Hf Hf O O O O Hf Hf Hf O O O Hf Hf O O O O O O O Hf Hf Hf Hf O O Hf Hf O O O O Hf O O Hf Hf O Hf O Hf O O O Hf O O O O O O Hf O O O O O Hg Al O Hg Al O O O O O Hg O O Hg Al Al O O", "tags": "010010111110011101101110100110101000000001110010011010100001000001101110212112121222212221121112211222222211111112221111121121121212121222221211111111111111111111", "positions_angstrom": [[6.782, 2.084, 7.659], [10.075, 8.179, 10.506], [2.41, 1.189, 8.456], [6.141, 0.869, 5.419], [0.416, 7.305, 11.602], [6.708, 7.78, 6.688], [5.845, 7.246, 12.394], [10.269, 0.635, 11.719], [10.139, 5.15, 9.942], [6.537, 8.614, 11.924], [1.108, 4.011, 12.933], [4.824, 8.987, 5.54], [7.979, 6.825, 7.106], [5.704, 1.385, 12.522], [3.861, 3.562, 10.051], [0.844, 5.98, 10.704], [10.348, 5.186, 8.341], [2.396, 0.4, 9.908], [8.678, 7.503, 10.001], [9.706, 1.882, 8.062], [10.043, 1.934, 12.651], [9.016, 8.377, 14.859], [8.749, 5.906, 10.332], [5.014, 4.557, 7.856], [5.224, 0.638, 11.182], [10.426, 5.354, 6.726], [1.465, 5.712, 6.274], [10.147, 3.52, 12.374], [2.217, 9.354, 9.446], [2.702, 5.34, 8.552], [10.101, 3.727, 10.729], [10.083, 3.88, 6.169], [7.372, 9.359, 13.084], [9.359, 0.531, 8.896], [7.016, 2.098, 6.046], [4.957, 0.007, 6.148], [5.346, 5.989, 5.598], [6.513, 0.741, 8.516], [1.21, 9.049, 8.18], [5.143, 7.518, 6.207], [9.977, 2.309, 6.515], [7.47, 8.265, 10.674], [9.941, 9.905, 12.732], [1.221, 0.72, 11.002], [9.336, 6.486, 6.23], [7.905, 10.429, 8.535], [3.67, 0.814, 10.782], [2.366, 6.455, 7.425], [0.948, 1.643, 6.18], [5.369, 9.546, 11.361], [6.128, 1.191, 9.986], [7.331, 5.355, 7.295], [8.761, 0.382, 14.891], [8.602, 1.874, 5.706], [4.868, 5.955, 10.195], [1.222, 7.476, 7.97], [6.362, 3.542, 5.646], [3.753, 7.246, 7.071], [2.174, 0.802, 6.86], [4.979, 5.984, 11.831], [5.979, 4.816, 6.576], [10.334, 9.829, 8.455], [5.356, 10.391, 7.745], [4.13, 4.898, 9.173], [1.809, 9.721, 6.832], [9.862, 6.852, 12.725], [1.003, 5.834, 15.911], [3.577, 0.885, 6.04], [9.249, 0.747, 10.482], [5.718, 4.736, 12.55], [8.781, 9.62, 13.861], [8.545, 7.534, 8.426], [7.803, 4.727, 21.409], [1.221, 6.348, 17.46], [2.551, 5.846, 21.706], [2.575, 6.088, 19.602], [4.26, 3.616, 17.413], [9.553, 0.595, 21.707], [5.192, 5.702, 15.377], [7.801, 7.254, 21.217], [7.755, 0.529, 17.618], [4.301, 3.263, 22.806], [4.293, 2.006, 21.223], [6.051, 7.219, 23.169], [2.551, 0.598, 21.707], [2.111, 6.525, 14.974], [6.053, 5.845, 21.701], [4.3, 8.512, 22.804], [2.554, 4.412, 23.236], [6.272, 8.562, 16.049], [2.563, 8.64, 19.434], [0.798, 7.253, 21.22], [7.808, 7.199, 19.027], [4.552, 7.544, 15.821], [4.366, 2.234, 19.033], [6.054, 4.411, 23.229], [0.799, 2.004, 21.225], [2.409, 3.329, 19.14], [5.967, -0.46, 17.693], [6.052, 0.595, 21.706], [9.552, 1.968, 23.177], [2.549, 7.22, 23.175], [6.051, 9.659, 23.232], [2.552, 9.661, 23.233], [4.301, -0.52, 21.414], [7.801, 2.003, 21.222], [9.573, 6.21, 19.503], [9.603, -0.524, 17.907], [2.747, 4.886, 17.943], [0.719, 2.183, 19.163], [4.37, 7.482, 19.175], [4.065, 8.816, 17.417], [8.455, 8.357, 17.393], [0.801, 8.508, 22.804], [7.802, 8.508, 22.802], [9.552, 9.658, 23.234], [4.221, 6.255, 17.586], [6.135, 8.633, 19.047], [6.03, 6.182, 19.613], [7.783, 2.21, 18.951], [0.843, 8.921, 17.576], [7.802, -0.522, 21.415], [0.79, 7.493, 19.118], [6.154, 4.484, 17.115], [9.551, 7.216, 23.172], [2.488, -0.417, 18.021], [7.736, 3.257, 17.233], [7.803, 3.261, 22.802], [5.984, 0.846, 19.489], [9.551, 4.41, 23.231], [9.602, 8.72, 19.494], [0.802, 3.26, 22.809], [2.567, 0.84, 19.584], [6.05, 1.971, 23.174], [0.82, 0.926, 17.59], [0.802, -0.523, 21.414], [0.804, 4.725, 21.416], [2.55, 1.97, 23.179], [9.554, 5.844, 21.702], [4.293, 7.255, 21.22], [9.56, 0.78, 19.55], [4.301, 4.729, 21.414], [4.293, 0.794, 17.559], [9.004, 4.251, 13.231], [7.683, 2.051, 14.904], [6.288, 5.083, 14.146], [9.561, 3.225, 19.127], [2.517, 3.828, 11.493], [2.703, 7.298, 13.459], [3.792, 8.376, 14.283], [1.634, 8.026, 12.316], [6.429, 3.61, 15.144], [3.503, 6.088, 12.478], [6.079, 3.378, 19.08], [4.159, 1.868, 13.698], [7.571, 6.254, 14.515], [10.013, 5.829, 15.437], [2.33, 2.901, 15.01], [9.171, 5.854, 13.923], [7.797, 7.493, 15.911], [1.521, 4.3, 16.35], [7.275, 6.201, 17.256]]}, "run_times": ["melt and quench of 2 cells with the learned potential PET-MAD, 64 runs (162 atoms): 2,296 to 6,358 s each on 4 vCPUs (AMD EPYC, Intel Xeon).", "r²SCAN relaxation, 126 runs (162 atoms): 115 to 1,462 s each on 16 vCPUs (AMD EPYC, Intel Xeon).", "HSE06 single point, 4 runs (162 atoms): 617 to 666 s each on 16 vCPUs (AMD EPYC)."]}